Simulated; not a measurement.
{"capacitor": "A film of polar (Pca2₁) Hf₀.₅Zr₀.₅O₂ (111), 6 cation planes thick, at the polar bulk's lattice, between Ru(0001) electrodes, with 1/2 O removed for each outermost cation at the top face", "model": "It's a periodic stack at 0 K, which starts as one domain with abrupt, coherent interfaces, though the search may move their outermost anions. One slab of the electrode joins the film's top to the next image's bottom, which shorts the capacitor. The cell's area is 45.3 Å², each plane has 4 of the film's cations, and the electrodes are strained onto it. The alloy is one ordered arrangement, with the same composition in every layer, so its gap can differ from a random alloy's. Unless a change is named, the film starts stoichiometric, with each face ending in a whole plane of O, one for each outermost cation. Its polar axis is at about 55° to its normal. Polarisation is counted from the cubic fluorite's, with every O kept between its two planes of cations.", "method": "Plane-wave PAW DFT in VASP 6.6.1 at 520 eV, with 4 irreducible k-points, Gaussian smearing of 0.15 eV and no spin. For each face the learned potential PET-MAD proposed structures, from a basin-hopping search of the registry and the outermost atoms' places, at one orientation of the electrode. Where it found several low ones, they were ranked by three DFT steps each, in a film of 4 cation planes whose middle was held as in the bulk. The whole stack's atoms and its third cell vector were then relaxed in r²SCAN+rVV10, with PET-MAD proposing the steps. Every other method is a single point on that structure. A barrier is the distance from the Fermi level to the film's band edge, extrapolated to its outermost cations along the straight line of the electrostatic potential at its middle's atoms, whose slope is the field. In a polar (001) fluorite that line is fitted with a tail from each face, which falls to 31% a plane, so its field is the one that the middle would have without the faces' distortions. r²SCAN+rVV10's edges are those of a crystal that repeats the film's middle, on a Γ-centred mesh and without spin–orbit coupling. Each other method's edges are those, moved by its difference from r²SCAN+rVV10 in the bulk. r²SCAN+rVV10, PBEsol, LDA and RPBE, whose gaps are too small, are each self-consistent in the whole stack, as is TASK, whose gap is wider. The values with HSE06's edges keep r²SCAN+rVV10's potential and Fermi level in the stack. The polarisation is the Berry phase of the crystal that repeats the middle, and the displacement field adds the electrons' response to the film's field, by PBEsol's optical permittivity. A layer's offset is null where it lacks a fifth or more of the bulk's anions. A contact is a pair within 1.2 times the sum of its covalent radii, and isn't a bond where anions lie between two metals.", "known_errors": "These ideal interfaces miss our marks against measured ones, which are rough, oxidised and full of defects. Our 52 barriers with HSE06's edges are a mean of 0.6 eV (28%) off, counting three that we couldn't calculate as wholly wrong, and their changes between electrodes 0.47 eV (94%), with 71% of signs right. In GaN the Fermi level always came out too near the valence band, by up to 1.2 eV. In our own tests, HSE06 in the whole stack differed from its edges alone by a mean of 0.15 eV, and by up to 0.7 (25%). An electrode twice as thick moved two stacks' barriers by up to 0.07 eV (3%), and Quantum ESPRESSO matched VASP's PBEsol barriers to a mean of 0.01 eV (under 1%). The barriers' changes on switching also miss our mark. Eight are a mean of 0.7 eV (130%) from measured ones, which is worse than guessing no change. SrRuO₃'s screening length on BaTiO₃ is 2.1 and 3.4 times two measured ones. An electrode twice as thick moved two stacks' changes by 0.05 eV (14 and 10%). The four built-in voltages that we checked against measurements were a mean of 1.3 V (about 190%) off, and two had the wrong sign. These energies have no measured values to be checked against. Faces of nearly the same energy can have very different barriers, and the search can miss a lower one. Between HfO₂, Hf₀.₅Zr₀.₅O₂ and ZrO₂ on one electrode, beyond the usual shift between those films, 30% of the barriers differed by over 0.25 eV (14% of their mean), and the worst by 2.5 eV, which can reverse the change on switching. So such a difference may come from the face that was found, and not from the film or electrode.", "numerical_checks": {"polarised_upwards": "The relaxation took 4 DFT points, and left a largest force of 0.019 eV/Å. A single point with spin ended with no moment over 0.05 µB. A finer k-mesh moves PBEsol's barriers by up to 0.005 eV (0.1% of its gap), and the voltage across the film from -0.138 to -0.135 V (by 2%).", "polarised_downwards": "The relaxation took 5 DFT points, and left a largest force of 0.024 eV/Å. A single point with spin ended with no moment over 0.05 µB. A finer k-mesh moves PBEsol's barriers by up to 0.008 eV (0.2% of its gap), and the voltage across the film from -0.363 to -0.357 V (by 1%)."}, "the_film's_bulk": {"lattice": "stress-free", "atoms_in_its_cell": 12, "that_cell's_r²SCAN+rVV10_edges_A": [5.245, 5.035, 5.057], "angles_deg": [90.0, 90.0, 90.0], "gaps_eV": {"r²SCAN+rVV10": 4.59, "PBEsol": 4.03, "LDA": 3.97, "RPBE": 4.14, "TASK": 5.33, "HSE06": 5.75}, "the_polar_phase's_r²SCAN+rVV10_polarisation_across_the_film_uC_per_cm2": 31.9, "its_PBEsol_optical_permittivity": 5.31}, "the_electrodes": {"crystal": "hcp Ru", "face": "Ru(0001)", "r²SCAN+rVV10_bulk_a_b_c_A": [2.699, 2.699, 4.255], "principal_strains_to_fit_the_film_percent": [2.6, -0.1], "atomic_planes": 6, "atoms_in_its_first_plane": {"Ru": 7}}, "on_switching": {"about": "Each polarity has its own lowest interfaces, so these include any change in their bonding or registry, which a real electrode may not follow. The effective screening length is ε₀ times the barrier's change over the displacement field's, and is negative where that bonding outweighs the imperfect screening.", "the_bottom_electrode": {"electron_barrier_with_the_polarisation_pointing_away_less_towards_it_eV": {"r²SCAN+rVV10": -0.27, "PBEsol": -0.23, "LDA": -0.22, "RPBE": -0.22, "TASK": -0.27, "the_methods_agree_in_sign": "yes", "PBEsol_on_a_finer_k-mesh": -0.23}, "r²SCAN+rVV10_effective_screening_length_A": -0.035}, "the_top_electrode": {"electron_barrier_with_the_polarisation_pointing_away_less_towards_it_eV": {"r²SCAN+rVV10": 0.03, "PBEsol": 0.01, "LDA": 0.01, "RPBE": 0.01, "TASK": 0.03, "the_methods_agree_in_sign": "too close to tell", "PBEsol_on_a_finer_k-mesh": 0.01}, "r²SCAN+rVV10_effective_screening_length_A": 0.005}, "built-in_voltage_as_the_top's_electron_barrier_less_the_bottom's_interpolated_to_no_displacement_field_V": {"r²SCAN+rVV10": -0.27, "PBEsol": -0.24, "LDA": -0.24, "RPBE": -0.24, "TASK": -0.29, "the_methods_agree_in_sign": "yes"}, "mean_of_the_two_electron_barriers_upwards_less_downwards_eV": {"r²SCAN+rVV10": -0.15, "PBEsol": -0.12, "LDA": -0.12, "RPBE": -0.12, "TASK": -0.15, "the_methods_agree_in_sign": "yes"}, "energy_polarised_upwards_less_downwards_J_per_m2": {"r²SCAN+rVV10": -0.15, "PBEsol": -0.14, "LDA": -0.13, "RPBE": -0.19, "the_methods_agree_in_sign": "yes", "PBEsol_on_a_finer_k-mesh": -0.12}, "r²SCAN+rVV10_voltage_on_the_top_electrode_that_would_make_both_equally_stable_to_first_order_V": 0.22}, "what_the_change_does": {"about": "These are against the same capacitor with no change. The changed face was searched afresh, so they include any change in its reconstruction or registry, which can outweigh a small change's own effect. The O goes to O₂ at 0 K, with no zero-point energy or correction of the molecule's binding.", "without_the_change": "It stays polar, with 109% of the bulk's polarisation across its middle.", "polarised_upwards": {"outcome": "It stays polar, with 92% of the bulk's polarisation across its middle.", "shift_of_the_top's_electron_barrier_eV": {"r²SCAN+rVV10": -0.44, "PBEsol": -0.4, "LDA": -0.4, "RPBE": -0.4, "TASK": -0.48, "the_methods_agree_in_sign": "yes"}, "energy_of_the_change_eV_for_each_atom_removed": {"r²SCAN+rVV10": 3.86, "PBEsol": 3.51, "LDA": 3.95, "RPBE": 3.05, "the_methods_agree_in_sign": "yes", "PBEsol_on_a_finer_k-mesh": 3.51}}, "polarised_downwards": {"outcome": "It stays polar, with 114% of the bulk's polarisation across its middle.", "shift_of_the_top's_electron_barrier_eV": {"r²SCAN+rVV10": -0.2, "PBEsol": -0.2, "LDA": -0.2, "RPBE": -0.2, "TASK": -0.24, "the_methods_agree_in_sign": "yes"}, "energy_of_the_change_eV_for_each_atom_removed": {"r²SCAN+rVV10": 4.06, "PBEsol": 3.71, "LDA": 4.13, "RPBE": 3.31, "the_methods_agree_in_sign": "yes", "PBEsol_on_a_finer_k-mesh": 3.68}}}, "polarised_upwards": {"outcome": "It stays polar, with 92% of the bulk's polarisation across its middle.", "between_the_outermost_cation_planes_A": 14.8, "barriers_at_the_bottom_and_top_eV": {"HSE06's edges on r²SCAN+rVV10's line-up": {"for_electrons": [2.17, 2.0], "for_holes": [3.58, 3.74]}, "r²SCAN+rVV10": {"for_electrons": [1.75, 1.58], "for_holes": [2.84, 3.01]}, "PBEsol": {"for_electrons": [1.49, 1.35], "for_holes": [2.53, 2.67]}, "LDA": {"for_electrons": [1.44, 1.29], "for_holes": [2.53, 2.68]}, "RPBE": {"for_electrons": [1.56, 1.41], "for_holes": [2.57, 2.72]}, "TASK": {"for_electrons": [2.11, 1.92], "for_holes": [3.21, 3.4]}, "PBEsol_on_a_finer_k-mesh": {"for_electrons": [1.48, 1.34], "for_holes": [2.54, 2.67]}}, "upward_field_in_the_film_MV_per_cm": {"r²SCAN+rVV10": -1.1, "PBEsol": -0.9, "LDA": -1.0, "RPBE": -1.0, "TASK": -1.3}, "r²SCAN+rVV10_in_the_middle": {"upward_polarisation_of_its_structure_at_no_field_uC_per_cm2": 29.3, "upward_displacement_field_uC_per_cm2": 28.8, "strain_across_the_film_percent": 0.2}, "r²SCAN+rVV10_cation_planes_from_the_bottom": {"height_A": [0.0, 2.97, 5.92, 8.88, 11.83, 14.8], "cations'_offset_above_their_layer's_anions_A": [0.14, 0.16, 0.16, 0.15, 0.15, null], "that_offset_in_the_bulk_A": [0.17, 0.17, 0.17, 0.17, 0.17, 0.17], "states_at_the_Fermi_level_per_eV_and_cation": [0.095, 0.0057, 0.00032, 0.00035, 0.0088, 0.17], "cations'_mean_Bader_charge_e": [2.56, 2.67, 2.67, 2.67, 2.67, 2.3]}, "r²SCAN+rVV10_interfaces": {"bottom": {"outermost_cations_to_the_electrode's_first_plane_A": 2.87, "that_plane's_buckling_A": 0.15, "outermost_non-metals'_heights_beyond_those_cations_A": {"O": [0.7, 0.77, 0.81, 0.96]}, "contacts_from_the_film_to_the_electrode": [{"pair": "O–Ru", "per_nm2": 11.0, "shortest_and_mean_A": [1.98, 2.19]}, {"pair": "Zr–Ru", "per_nm2": 17.7, "shortest_and_mean_A": [2.93, 3.42]}, {"pair": "Hf–Ru", "per_nm2": 15.5, "shortest_and_mean_A": [2.99, 3.42]}], "Bader_charge_of_the_electrode's_nearer_half_e_per_nm2": 1.17, "outermost_non-metals'_mean_Bader_charges_e": {"O": -1.24}, "search": "Of 192 structures relaxed on PET-MAD, no other was distinct and low enough to try in DFT."}, "top": {"outermost_cations_to_the_electrode's_first_plane_A": 2.46, "that_plane's_buckling_A": 0.13, "outermost_non-metals'_heights_beyond_those_cations_A": {"O": [0.07, 0.39]}, "contacts_from_the_film_to_the_electrode": [{"pair": "O–Ru", "per_nm2": 4.4, "shortest_and_mean_A": [2.16, 2.25]}, {"pair": "Zr–Ru", "per_nm2": 19.9, "shortest_and_mean_A": [2.62, 3.21]}, {"pair": "Hf–Ru", "per_nm2": 17.7, "shortest_and_mean_A": [2.68, 3.16]}], "Bader_charge_of_the_electrode's_nearer_half_e_per_nm2": -3.87, "outermost_non-metals'_mean_Bader_charges_e": {"O": -1.28}, "search": "PET-MAD relaxed 192 structures, and DFT tried 4. In J/m² over the chosen one they had 0.01, 0.00, 0.06, 0.26 in r²SCAN+rVV10, roughly, and 0.00, 0.00, 0.02, 0.29 on PET-MAD."}}, "r²SCAN+rVV10_structure": {"formula": "O46Hf12Zr12Ru42", "cell_A": [[-3.486, 6.227, 0.0], [-7.27, 0.0, 0.0], [-2.228, -0.45, 30.584]], "only_these_atoms_are_printed": "those from 0.7 Å inside the outermost cations' planes to 3.7 Å outside", "atoms_x_y_z_A": "Ru -5.79 2.94 -2.94; Ru -7.84 4.69 -2.92; Ru -3.78 1.14 -2.91; Ru -6.31 0.37 -2.88; Ru -1.17 1.99 -2.86; Ru -3.26 3.82 -2.82; Ru -5.31 5.59 -2.79; O -7.81 4.45 -0.96; O -1.09 1.62 -0.81; O -5.66 1.07 -0.77; O -3.29 4.19 -0.70; O -5.46 5.34 -0.41; Hf -3.54 6.19 -0.09; Zr -5.20 3.18 -0.08; Zr -7.34 6.22 -0.04; Hf -8.95 3.23 0.21; O -3.53 2.01 0.56; Hf -6.77 4.41 14.69; Zr -3.25 4.31 14.80; Zr -1.00 1.29 14.85; Hf -4.95 1.39 14.86; O -8.63 3.54 14.88; O -6.64 0.09 15.20; Ru -8.51 3.93 17.19; Ru -3.96 3.05 17.20; Ru -5.92 4.89 17.25; Ru -10.54 5.85 17.27; Ru -1.91 1.32 17.31; Ru -4.40 0.46 17.32; Ru -6.45 2.24 17.32"}}, "polarised_downwards": {"outcome": "It stays polar, with 114% of the bulk's polarisation across its middle.", "between_the_outermost_cation_planes_A": 14.74, "barriers_at_the_bottom_and_top_eV": {"HSE06's edges on r²SCAN+rVV10's line-up": {"for_electrons": [2.44, 2.04], "for_holes": [3.29, 3.69]}, "r²SCAN+rVV10": {"for_electrons": [2.01, 1.61], "for_holes": [2.56, 2.96]}, "PBEsol": {"for_electrons": [1.72, 1.36], "for_holes": [2.28, 2.65]}, "LDA": {"for_electrons": [1.66, 1.3], "for_holes": [2.29, 2.65]}, "RPBE": {"for_electrons": [1.78, 1.42], "for_holes": [2.33, 2.69]}, "TASK": {"for_electrons": [2.37, 1.95], "for_holes": [2.93, 3.36]}, "PBEsol_on_a_finer_k-mesh": {"for_electrons": [1.71, 1.35], "for_holes": [2.29, 2.65]}}, "upward_field_in_the_film_MV_per_cm": {"r²SCAN+rVV10": -2.7, "PBEsol": -2.5, "LDA": -2.4, "RPBE": -2.4, "TASK": -2.9}, "r²SCAN+rVV10_in_the_middle": {"upward_polarisation_of_its_structure_at_no_field_uC_per_cm2": -36.6, "upward_displacement_field_uC_per_cm2": -37.8, "strain_across_the_film_percent": -0.1}, "r²SCAN+rVV10_cation_planes_from_the_bottom": {"height_A": [0.0, 2.93, 5.88, 8.83, 11.77, 14.74], "cations'_offset_above_their_layer's_anions_A": [-0.24, -0.19, -0.19, -0.19, -0.19, null], "that_offset_in_the_bulk_A": [-0.17, -0.17, -0.17, -0.17, -0.17, -0.17], "states_at_the_Fermi_level_per_eV_and_cation": [0.14, 0.0069, 0.0004, 0.00041, 0.0082, 0.16], "nearest_phase_of_each_layer": ["polar downwards, but distorted", "polar downwards", "polar downwards", "polar downwards", "polar downwards", null], "cations'_mean_Bader_charge_e": [2.51, 2.67, 2.67, 2.67, 2.67, 2.4]}, "r²SCAN+rVV10_interfaces": {"bottom": {"outermost_cations_to_the_electrode's_first_plane_A": 2.79, "that_plane's_buckling_A": 0.15, "outermost_non-metals'_heights_beyond_those_cations_A": {"O": [-0.35, 0.65, 0.73, 0.79]}, "contacts_from_the_film_to_the_electrode": [{"pair": "O–Ru", "per_nm2": 6.6, "shortest_and_mean_A": [2.04, 2.09]}, {"pair": "Zr–Ru", "per_nm2": 17.7, "shortest_and_mean_A": [2.95, 3.39]}, {"pair": "Hf–Ru", "per_nm2": 13.3, "shortest_and_mean_A": [2.97, 3.28]}], "Bader_charge_of_the_electrode's_nearer_half_e_per_nm2": -0.85, "outermost_non-metals'_mean_Bader_charges_e": {"O": -1.27}, "search": "PET-MAD relaxed 192 structures, and DFT tried 4. In J/m² over the chosen one they had 0.00, 0.05, 0.06, 0.30 in r²SCAN+rVV10, roughly, and 0.00, 0.02, 0.09, 0.31 on PET-MAD."}, "top": {"outermost_cations_to_the_electrode's_first_plane_A": 2.58, "that_plane's_buckling_A": 0.17, "outermost_non-metals'_heights_beyond_those_cations_A": {"O": [0.45, 0.54]}, "contacts_from_the_film_to_the_electrode": [{"pair": "O–Ru", "per_nm2": 6.6, "shortest_and_mean_A": [2.08, 2.2]}, {"pair": "Zr–Ru", "per_nm2": 19.9, "shortest_and_mean_A": [2.75, 3.29]}, {"pair": "Hf–Ru", "per_nm2": 17.7, "shortest_and_mean_A": [2.8, 3.27]}], "Bader_charge_of_the_electrode's_nearer_half_e_per_nm2": -2.28, "outermost_non-metals'_mean_Bader_charges_e": {"O": -1.27}, "search": "PET-MAD relaxed 192 structures, and DFT tried 4. In J/m² over the chosen one they had 0.00, 0.17, 0.08, 0.32 in r²SCAN+rVV10, roughly, and 0.00, 0.19, 0.26, 0.29 on PET-MAD."}}, "r²SCAN+rVV10_structure": {"formula": "O46Hf12Zr12Ru42", "cell_A": [[-3.486, 6.227, 0.0], [-7.27, 0.0, 0.0], [-0.986, 0.163, 30.556]], "only_these_atoms_are_printed": "those from 0.7 Å inside the outermost cations' planes to 3.7 Å outside", "atoms_x_y_z_A": "Ru -8.26 2.18 -2.85; Ru -6.17 0.41 -2.82; Ru -5.59 3.02 -2.81; Ru -2.97 3.91 -2.80; Ru -3.52 1.31 -2.77; Ru -7.70 4.85 -2.76; Ru -4.90 5.83 -2.70; O -5.76 2.85 -0.79; O -7.84 4.52 -0.73; O -4.29 6.11 -0.65; Hf -5.92 4.86 -0.08; Zr -9.74 4.93 -0.06; Zr -7.58 1.97 0.01; Hf -4.08 1.96 0.13; O -2.18 2.70 0.35; O -5.78 0.73 0.56; O -7.44 4.26 14.17; Hf -1.84 3.03 14.60; Zr -5.58 3.08 14.74; Zr -6.98 6.18 14.80; Hf -7.33 0.13 14.81; O -5.34 0.80 15.02; O -5.11 5.07 15.19; O -7.42 2.08 15.29; Ru -5.52 0.30 17.25; Ru -2.44 3.86 17.26; Ru -4.54 5.50 17.29; Ru -3.00 1.22 17.32; Ru -7.62 2.11 17.35; Ru -7.08 4.75 17.37; Ru -4.98 2.94 17.42"}}, "run_times": ["r²SCAN+rVV10 relaxation of the film's bulk crystal in VASP (12 atoms): 830 s on 32 vCPUs (AMD EPYC).", "r²SCAN+rVV10, PBEsol, LDA, RPBE, TASK band edges of the film's bulk crystal in VASP (12 atoms): 117 s on 32 vCPUs (AMD EPYC).", "HSE06 band edges of the film's bulk crystal in VASP (12 atoms): 3,415 s on 32 vCPUs (AMD EPYC).", "r²SCAN+rVV10 Berry phases and PBEsol optical permittivity of the film's bulk crystal in VASP (12 atoms): 938 s on 32 vCPUs (AMD EPYC).", "r²SCAN+rVV10 relaxation of an electrode's bulk crystal in VASP (2 atoms): 217 s on 16 vCPUs (AMD EPYC).", "r²SCAN+rVV10 relaxation and single points of a molecule in VASP (2 atoms): 313 s on 16 vCPUs (AMD EPYC).", "search for an interface's structure with the learned potential PET-MAD, 4 runs (76 to 78 atoms): 348 to 465 s each on 32 vCPUs (AMD EPYC, Intel Xeon).", "first relaxation of a capacitor with the learned potential PET-MAD, 15 runs (88 to 114 atoms): 11 to 27 s each on 8 vCPUs (AMD EPYC, Intel Xeon).", "r²SCAN+rVV10 relaxation of a capacitor in VASP, with steps from PET-MAD, 15 runs (88 to 114 atoms): 1,007 to 2,855 s each on 32 vCPUs (AMD EPYC, Intel Xeon).", "r²SCAN+rVV10 single point of a capacitor in VASP, with Bader charges by critic2, 3 runs (112 to 114 atoms): 701 to 1,031 s each on 32 vCPUs (AMD EPYC, Intel Xeon).", "PBEsol, LDA, RPBE single points of a capacitor in VASP, 3 runs (112 to 114 atoms): 815 to 1,060 s each on 32 vCPUs (AMD EPYC).", "PBEsol single point of a capacitor in VASP, 3 runs (112 to 114 atoms): 637 to 1,480 s each on 32 vCPUs (AMD EPYC, Intel Xeon).", "r²SCAN+rVV10 single point of a capacitor with spin in VASP, 3 runs (112 to 114 atoms): 1,820 to 5,406 s each on 32 vCPUs (AMD EPYC, Intel Xeon).", "TASK single point of a capacitor in VASP, 3 runs (112 to 114 atoms): 727 to 1,204 s each on 32 vCPUs (AMD EPYC, Intel Xeon).", "r²SCAN+rVV10 band edges and Berry phase of a crystal that repeats the film's middle in VASP, 3 runs (12 atoms): 73 to 94 s each on 32 vCPUs (AMD EPYC)."]}